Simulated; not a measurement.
{"material": "Cr(110) on V₂C(110) (ζ-Fe₂N structure)", "family": "metal films on conducting carbides and nitrides", "design": {"metal": "Cr(110)", "substrate": "V2C(110)"}, "interface": "Cr(110) on V₂C(110) (ζ-Fe₂N structure)", "metal_structure": "bcc", "model": "A clean film on a clean face, at 0 K. It is strained to a common cell with at least six of its atoms to a layer, and never to a smaller one or a multiple of that, even where the two lattices match, so it usually meets the face at many different sites. The work of adhesion is the work to part them, or twice the metal's surface energy if that is less. The contact angle follows from it by the Young–Dupré equation.", "method": "r²SCAN+rVV10 with PAW at 450 eV, in our DFT code. The learned potential PET-MAD searched for the face's reconstruction and the film's placing, and DFT relaxed the lowest that it found, with the ceramic's lower half held and the film's outer layers rigid. There is no dipole correction. Each material's crystal and surface energy, and an insulator's band edges, were calculated once beforehand, and aren't among this design's timed runs.", "check_against_measurements": {"summary": "The work of adhesion was compared with published wetting, mostly read at second hand (Samsonov 1980, Xiao 1996, Nicholas 1998, Frage 2002, and others). Nearly all is of liquid drops, whose works were divided by 0.78, the median ratio of the liquids' measured tensions to the calculated surface energies. Only six pairs on these crystals were scored, too few for a verdict. Changes between Ag, Cu, Co and Ni on TiN were 0.89 J/m² off, against 1.68 for predicting none. The one change of substrate was 2.7 J/m² off, against a single doubtful angle for Co on ZrN, so the least change is supported only for a change of metal. On TiN and TiC, Ag, Cu, Co and Sn came out 0.5 to 1.2 J/m² too high. Pairs that reacted in the laboratory or were disputed were left out, though some are allowed here, such as Co on TiC. The angle was not scored, and the height is unchecked. Those six are all on the rock salt structure. Two that were found later, Cu on Mo₂C and Ag on Ti₂SnC, were missed by 0.1 and 0.2 J/m². The second was calculated to wet fully, so its value is just twice silver's surface energy. The other structures are unchecked, as are films of Sb, Bi and compounds.", "properties": {"work of adhesion": {"bar": "missed, with an error in a change of 1.30 J/m² where at most 0.45 was allowed, on 4 independent changes where 8 were needed", "least_change_taken_as_resolved": "1.5 J/m²"}}}, "warnings": ["This method makes chromium far too magnetic, with 2.4 to 2.8 μB inside test films and a lattice constant of 2.945 Å in our DFT code, and 2.7 μB and 2.950 Å for the crystal in VASP, against a measured 0.62 μB and 2.884 Å (as quoted by Harris-Lee et al. 2021, arXiv:2103.02532). Held nonmagnetic, in cells of other strains, its surface energy was a quarter higher, and its work to part about 0.1 J/m² higher on three oxides and 1.0 higher on one nitride. So its values needn't be real chromium's.", "The pair was screened for reactions by a potential with no spin, which can miss this metal's."], "caution": "Some of these results are doubtful; see the notes after them.", "work_of_adhesion_J_per_m2": 3.9, "work_to_part_J_per_m2": 3.9, "work_to_part_before_sides_relax_J_per_m2": 4.81, "work_to_part_by_PET_MAD_J_per_m2": 4.65, "given_back_as_sides_relax_J_per_m2": {"film": 0.6, "ceramic": 0.31}, "contact_angle_degrees": 76, "metal_surface_energy_J_per_m2": 3.13, "ceramic_surface_energy_mean_of_both_faces_J_per_m2": 3.64, "first_layer_above_highest_ceramic_atom_angstrom": 1.75, "first_layer_to_nearest_ceramic_atom": {"Cr–V": {"least_angstrom": 2.33, "mean_angstrom": 2.5, "film_atoms": 6, "film_atoms_near_the_least": 6, "near_means_within_angstrom": 0.35}, "Cr–C": {"least_angstrom": 2.07, "mean_angstrom": 2.97, "film_atoms": 6, "film_atoms_near_the_least": 2, "near_means_within_angstrom": 0.35}}, "in_the_top_angstrom_of_a_cell_of_the_bare_face": "4 V and 2 C", "area_angstrom2": 36.4, "film_principal_strains": [0.0099, -0.021], "angle_as_laid_between_film_shortest_in_plane_bond_and_face_shortest_repeat_degrees": 0.0, "k_mesh": [5, 4, 1], "crystals": ["V₂C is indexed in Pbcn, with a = 4.503 Å, b = 5.727 Å, c = 4.994 Å, as DFT relaxed it. It started from the Crystallography Open Database's entry 1533881, which PET-MAD relaxed first."], "structure_relaxed_by_PET_MAD": {"cell_angstrom": [[0.0, 4.994, 0.0], [-7.286, 0.0, 0.0], [0.0, 0.0, 28.09]], "elements": ["V", "V", "V", "V", "C", "C", "C", "C", "V", "V", "V", "V", "V", "V", "V", "V", "C", "C", "C", "C", "V", "V", "V", "V", "V", "V", "V", "V", "C", "C", "C", "C", "V", "V", "V", "V", "Cr", "Cr", "Cr", "Cr", "Cr", "Cr", "Cr", "Cr", "Cr", "Cr", "Cr", "Cr", "Cr", "Cr", "Cr", "Cr", "Cr", "Cr", "Cr", "Cr", "Cr", "Cr", "Cr", "Cr"], "positions_angstrom": [[-3.346, 2.138, 5.5], [-6.988, 0.359, 5.5], [-4.463, 4.532, 6.363], [-0.82, 2.958, 6.362], [-6.268, 3.677, 5.989], [-2.626, 3.813, 5.989], [-0.141, 1.249, 7.144], [-3.784, 1.248, 7.144], [-1.968, 0.386, 7.074], [-5.611, 2.11, 7.074], [-3.015, 2.918, 7.968], [-6.658, 4.572, 7.967], [-0.512, 2.115, 8.883], [-4.155, 0.382, 8.883], [-1.57, 4.615, 9.702], [-5.213, 2.876, 9.702], [-7.048, 3.746, 9.756], [-3.406, 3.746, 9.756], [-0.925, 1.231, 10.664], [-4.556, 1.26, 10.66], [-6.385, 0.382, 10.691], [-2.742, 2.124, 10.705], [-3.781, 4.63, 11.533], [-0.172, 2.862, 11.512], [-4.991, 2.138, 12.438], [-1.422, 0.371, 12.46], [-6.049, 4.64, 13.192], [-2.443, 2.874, 13.445], [-4.217, 3.813, 13.298], [-0.628, 3.713, 13.226], [-5.455, 1.277, 14.201], [-1.758, 1.166, 14.323], [-3.626, 0.422, 14.44], [-7.298, 2.093, 14.222], [-0.652, 4.566, 15.0], [-4.963, 3.086, 14.983], [-4.065, 4.513, 16.756], [-1.762, 6.289, 16.393], [-6.62, 7.922, 16.716], [-4.034, 6.992, 16.827], [-1.859, 3.62, 16.651], [-6.01, 5.653, 16.024], [-5.341, 6.24, 18.599], [-2.85, 7.866, 18.615], [-7.766, 4.617, 18.468], [-2.854, 5.371, 18.59], [-7.74, 7.03, 18.509], [-5.365, 3.758, 18.569], [-4.108, 4.56, 20.507], [-1.68, 6.225, 20.507], [-6.537, 7.889, 20.507], [-4.108, 7.057, 20.507], [-1.68, 3.728, 20.507], [-6.537, 5.392, 20.507], [-5.322, 6.225, 22.59], [-2.894, 7.889, 22.59], [-7.751, 4.56, 22.59], [-2.894, 5.392, 22.59], [-7.751, 7.057, 22.59], [-5.322, 3.728, 22.59]]}, "structure_relaxed_by_DFT": {"cell_angstrom": [[0.0, 4.994, 0.0], [-7.286, 0.0, 0.0], [0.0, 0.0, 28.09]], "elements": ["V", "V", "V", "V", "C", "C", "C", "C", "V", "V", "V", "V", "V", "V", "V", "V", "C", "C", "C", "C", "V", "V", "V", "V", "V", "V", "V", "V", "C", "C", "C", "C", "V", "V", "V", "V", "Cr", "Cr", "Cr", "Cr", "Cr", "Cr", "Cr", "Cr", "Cr", "Cr", "Cr", "Cr", "Cr", "Cr", "Cr", "Cr", "Cr", "Cr", "Cr", "Cr", "Cr", "Cr", "Cr", "Cr"], "positions_angstrom": [[-3.346, 2.138, 5.5], [-6.988, 0.359, 5.5], [-4.463, 4.532, 6.363], [-0.82, 2.958, 6.362], [-6.268, 3.677, 5.989], [-2.626, 3.813, 5.989], [-0.141, 1.249, 7.144], [-3.784, 1.248, 7.144], [-1.968, 0.386, 7.074], [-5.611, 2.11, 7.074], [-3.015, 2.918, 7.968], [-6.658, 4.572, 7.967], [-0.512, 2.115, 8.883], [-4.155, 0.382, 8.883], [-1.57, 4.615, 9.702], [-5.213, 2.876, 9.702], [-7.048, 3.746, 9.756], [-3.406, 3.746, 9.756], [-0.914, 1.223, 10.66], [-4.547, 1.263, 10.658], [-6.372, 0.377, 10.697], [-2.733, 2.125, 10.701], [-3.781, 4.629, 11.542], [-0.152, 2.854, 11.507], [-4.984, 2.121, 12.438], [-1.426, 0.382, 12.434], [-6.043, 4.628, 13.233], [-2.429, 2.834, 13.406], [-4.203, 3.797, 13.3], [-0.62, 3.7, 13.197], [-5.439, 1.253, 14.231], [-1.76, 1.186, 14.351], [-3.624, 0.39, 14.47], [-7.286, 2.091, 14.213], [-0.809, 4.541, 14.912], [-4.902, 3.018, 14.961], [-4.067, 4.534, 16.926], [-1.691, 6.248, 16.613], [-6.582, 7.984, 16.82], [-4.019, 7.024, 16.99], [-1.814, 3.668, 16.823], [-6.055, 5.519, 16.064], [-5.322, 6.228, 18.892], [-2.86, 7.879, 18.943], [-7.74, 4.603, 18.842], [-2.851, 5.381, 18.936], [-7.735, 7.07, 18.864], [-5.316, 3.744, 18.92], [-4.09, 4.57, 20.998], [-1.662, 6.235, 20.998], [-6.519, 7.899, 20.998], [-4.09, 7.067, 20.998], [-1.662, 3.738, 20.998], [-6.519, 5.402, 20.998], [-5.305, 6.235, 23.08], [-2.876, 7.899, 23.08], [-7.733, 4.57, 23.08], [-2.876, 5.402, 23.08], [-7.733, 7.067, 23.08], [-5.305, 3.738, 23.08]]}, "notes_on_the_results": {"warnings": ["Some of the ceramic's atoms have moments in the joined cell, so its bare slab was relaxed with spin too, from those moments. That lowered it by 0.20 J/m², with moments that ended at up to 1.23 μB. The work to part allows for this, though only roughly, since the two cells' moments needn't be arranged alike. The ceramic's surface energy doesn't."]}, "run_times": ["search of a film's placings with PET-MAD (60 atoms): 42 s on 16 vCPUs (AMD EPYC).", "r²SCAN+rVV10 relaxation of a slab in our DFT code, 8 runs (24 to 60 atoms): 40 to 2,001 s each on 16 vCPUs (AMD EPYC, Intel Xeon)."]}